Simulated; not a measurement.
{"formula": "Na2Sr7Al6F34", "space_group": "C2/m", "property": "elastic stiffness", "method": {"name": "r²SCAN, from the stresses under strains of about 1% with the atoms relaxed, at 0 K", "program": "dft", "known_error": "In our tests of r²SCAN on semiconductors and insulators without moments, the bulk modulus was typically 6% from the measured one (167 crystals), and the shear modulus 4%, mostly too high (57)."}, "notes": ["The constants are the independent ones, in Voigt's notation, with x along a and y in the plane of a and b.", "The first three moduli are a polycrystal's, as Hill's means of Reuss's and Voigt's bounds, and they give the sound speeds and the Debye temperature. The hydrostatic bulk modulus is a single crystal's, in the limit of zero pressure. The minimum conductivity is Cahill's estimate of what vibrations alone would carry in the same solid fully disordered, at high temperature, and isn't the crystal's.", "An elastically stable crystal can still have unstable vibrations.", "The remaining notes are on the crystal's structure and ground state.", "The gap of a halide in r²SCAN is typically 25 to 35% too narrow, by our tests."], "values": {"bulk_modulus_GPa": 73.6, "shear_modulus_GPa": 36.9, "young_modulus_GPa": 94.8, "poisson_ratio": 0.29, "elastically_stable": true, "elastic_constants_GPa": {"C11": 126, "C12": 52.9, "C13": 46.2, "C22": 123, "C23": 48.7, "C33": 119, "C44": 33.0, "C55": 37.3, "C66": 42.3, "C15": 0.8, "C25": 2.9, "C35": -6.9, "C46": -1.1}, "density_g_per_cm3": 3.96, "hydrostatic_bulk_modulus_GPa": 73.6, "bulk_modulus_bounds_GPa": [73.6, 73.7], "shear_modulus_bounds_GPa": [36.6, 37.2], "universal_anisotropy_index": 0.08, "bulk_over_shear_modulus": 2.0, "young_moduli_along_x_y_z_GPa": [96.4, 91.5, 92.2], "linear_compressibilities_along_x_y_z_per_TPa": [4.32, 4.3, 4.98], "longitudinal_sound_speed_km_per_s": 5.57, "transverse_sound_speed_km_per_s": 3.05, "mean_sound_speed_km_per_s": 3.4, "debye_temperature_K": 436, "minimum_lattice_thermal_conductivity_W_per_m_K": 1.2}, "structure": {"cell": {"a": 16.051, "b": 10.803, "c": 7.238, "beta": 101.16}, "sites": [["Na", "2a", 0, 0, 0], ["Na", "2c", 0, 0, 0.5], ["Sr", "2b", 0, 0.5, 0], ["Sr", "4i", 0.2387, 0, 0.8744], ["Sr", "8j", 0.1452, 0.1993, 0.302], ["Al", "4i", 0.3304, 0, 0.4552], ["Al", "8j", 0.1102, 0.2572, 0.7994], ["F", "4i", 0.0767, 0, 0.2807], ["F", "4i", 0.254, 0, 0.2346], ["F", "4i", 0.3966, 0, 0.6847], ["F", "8j", 0, 0.2804, 0.797], ["F", "8j", 0.0944, 0.1486, 0.6092], ["F", "8j", 0.1062, 0.3826, 0.6278], ["F", "8j", 0.1157, 0.1297, 0.9647], ["F", "8j", 0.1311, 0.3678, 0.9954], ["F", "8j", 0.2221, 0.2404, 0.8122], ["F", "8j", 0.2326, 0.383, 0.4583]], "relaxed_in": "r²SCAN", "starting_structure": "a measured one from the Crystallography Open Database"}, "ground_state": {"method": "r²SCAN", "program": "dft", "energy_above_hull_meV_per_atom": 0, "magnetic_order": "none"}, "run_times": {"this_property": ["r²SCAN relaxation in a fixed cell for the elastic constants, 9 runs (49 atoms, 30 k-points): from 12 s (3 steps) to 87 s (5 steps) on 16 vCPUs, summing to 7.6 min."]}}